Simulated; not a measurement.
{"formula": "(H3O)BF4", "space_group": "P-1", "property": "relaxed structure and formation energy", "method": {"name": "r²SCAN+rVV10", "program": "dft", "known_error": "On molecular and organic crystals with hydrogen in our tests, none with a Hubbard U, it put 14 formation energies 0.1 eV per atom below their measured enthalpies, and made volumes 5% too small, on average. Its competing phases and elements may have used any of our builds. Put on one zero, their energies agreed within 0.13 meV per atom in nine of ten, but about one magnetic run in fifty ended in another state."}, "notes": ["The hull is built from a list of measured and predicted phases of these elements, in the same method. Most of those were relaxed by a learned potential and then loosely by DFT, which in a few left the potential's cell as it was.", "The formation energy leaves out zero-point energy, which matters with so much hydrogen.", "The cohesive energy is relative to free atoms, and not to free molecules.", "A label such as H1 counts that element's sites, in the structure's order.", "Our list of phases has no other structure of this formula, so none was compared.", "In a crystal of molecules, the gap in r²SCAN+rVV10 was typically 35 to 45% narrower than by G₀W₀ in our tests."], "caution": "Some of these results are doubtful; see the notes after them.", "structure": {"cell": {"a": 4.369, "b": 5.927, "c": 6.164, "alpha": 79.58, "beta": 80.3, "gamma": 85.17}, "sites": [["H", "2i", 0.0395, 0.3388, 0.2979], ["H", "2i", 0.1356, 0.8092, 0.8395], ["H", "2i", 0.2482, 0.8186, 0.5699], ["B", "2i", 0.4377, 0.7099, 0.2018], ["O", "2i", 0.0674, 0.8047, 0.6935], ["F", "2i", 0.2599, 0.5307, 0.3328], ["F", "2i", 0.2592, 0.8452, 0.0524], ["F", "2i", 0.2916, 0.3776, 0.9091], ["F", "2i", 0.5022, 0.848, 0.3525]], "relaxed_in": "r²SCAN+rVV10", "before_relaxation": {"source": "a measured one from the Crystallography Open Database", "space_group": "P-1", "cell": {"a": 4.758, "b": 6.047, "c": 6.352, "alpha": 80.4, "beta": 79.48, "gamma": 88.25}, "sites": [["H", "2i", 0.085, 0.337, 0.312], ["H", "2i", 0.184, 0.827, 0.83], ["H", "2i", 0.298, 0.762, 0.557], ["B", "2i", 0.4315, 0.7043, 0.2063], ["O", "2i", 0.0753, 0.8006, 0.7081], ["F", "2i", 0.2666, 0.5169, 0.3231], ["F", "2i", 0.2802, 0.8198, 0.0532], ["F", "2i", 0.3059, 0.3623, 0.8892], ["F", "2i", 0.4594, 0.8464, 0.3565]]}}, "values": {"formation_energy_eV_per_atom": -2.173, "energy_above_hull_meV_per_atom": 0, "cohesive_energy_eV_per_atom": 4.36, "band_gap_eV": 8.77, "gap_is_direct": false, "least_direct_gap_eV": 8.83, "density_g_per_cm3": 2.27, "volume_Å3_per_atom": 8.58, "magnetic_order": "none", "dimensions_of_bonding": 0, "is_polar": false, "nearest_neighbours_Å": {"H–O": 0.99, "B–F": 1.37}, "neighbours": {"H1, H2 and H3": "1 O at 0.99 to 1.00 Å, facing 1 F at 1.56 to 1.62 Å (O–H···F 165 to 173°)", "B": "4 F at 1.37 to 1.42 Å", "O": "3 H (1 at 0.99 and 2 at 1.00 Å)", "F1, F2, F3 and F4": "1 B at 1.37 to 1.42 Å"}, "lowest_mixture_of_other_formulas": [{"formula": "H2BOF3", "space_group": "P2_1/c", "share_of_atoms": 0.778, "formation_energy_eV_per_atom": -2.273, "structure_is_from": "the Materials Project"}, {"formula": "HF", "space_group": "Cmc2_1", "share_of_atoms": 0.222, "formation_energy_eV_per_atom": -1.678, "structure_is_from": "our own calculations"}], "energy_above_that_mixture_meV_per_atom": -32}, "measured": ["The calculation began from the structure of COD 1527839 (Mootz and Steffen, Zeitschrift für anorganische und allgemeine Chemie 482, 193, 1981).", "Measured: volume 9.84 Å³/atom (diffraction)."], "notes_on_the_results": {"notes": ["DFT reaches this structure both by itself and after a learned potential has taken the relaxation's first steps. No distortion of lower symmetry was looked for, except any that an order of spins or orbitals brings, so the crystal may be unstable against one.", "Its volume ends 13% smaller and its cell's a ends 8% shorter than in the measured structure from which it began. The calculation leaves out thermal and zero-point expansion.", "The strongest bonds, judged by their lengths, form separate BF₄ and H₃O groups, and the shortest contact between those is H–F at 1.56 Å. Between atoms other than H it is O–F at 2.55 Å.", "The formation energy is relative to H₂ molecules, α-rhombohedral B, O₂ molecules and F₂ molecules.", "No moments survive from a start with parallel spins.", "The band gap is indirect, from a point near k = (0.42, 0.29, 0.35) to Γ. The least direct gap lies at Γ. Here k is in the reciprocal axes of the conventional cell."]}, "run_times": {"relaxation_and_ground_state": ["r²SCAN+rVV10 single point, 2 runs (18 atoms, 60 k-points, spin-polarised): 3 to 6 s each on 16 vCPUs (AMD EPYC).", "r²SCAN+rVV10 relaxation, 4 runs (18 atoms): from 10 s (36 k-points, 9 steps) to 11 s (270 k-points, 2 steps) on 16 vCPUs (AMD EPYC), summing to 42 s.", "r²SCAN+rVV10 single point with band energies, 2 runs (18 atoms, 64 k-points): 5 s (bands at 22 k-points) and 9 s (bands at 215 k-points) on 16 vCPUs (AMD EPYC).", "Together these used 17 vCPU-minutes."]}}